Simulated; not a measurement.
{"formula": "Ge4Se3S", "space_group": "P-1", "property": "point defect", "of": {"defect": "S vacancy"}, "method": {"name": "r²SCAN+rVV10 supercell at one k-point, searched from several starting structures in PBEsol, corrected for its size, and set against HSE06's band edges, with the energies of the states that are stable or nearly so from a larger supercell of 144 atoms", "program": "VASP 6.6.1, with our DFT code for the band edges and the permittivity, and pydefect 0.10.1 for the correction", "known_error": "Seven anion vacancies' levels were 0.6 eV from measured ones on average; formation energies were 0.5 eV off for Schottky and Frenkel pairs, nearly all in halides, and a like calculation of neutral oxygen vacancies was 0.8 eV off; those tests had no larger supercell."}, "notes": ["Charges from +2 to −2 were calculated, in a supercell of 64 atoms whose images lie 11.8 Å apart. There, at one mean-value k-point, away from Γ, VASP relaxed 15 defect structures with PBEsol, and then, with r²SCAN+rVV10, the best at each charge that the defect held. A relaxation stops, often at its first step in the second functional, once it is predicted to gain under 4 meV more in the first or 8 meV in the second, and that gain is counted. One that runs out of steps may have up to 50 meV left. The size correction (after Kumagai and Oba) uses a static permittivity of 17 to 22 by axis.", "The remaining notes are on the crystal's structure and ground state.", "The gap in r²SCAN+rVV10 is typically 20 to 30% too narrow, by our tests."], "caution": "Some of these results are doubtful; see the notes after them.", "structure": {"cell": {"a": 5.877, "b": 5.877, "c": 11.481, "alpha": 101.78, "beta": 102.24, "gamma": 100.62}, "sites": [["Ge", "2i", 0.1279, 0.2457, 0.1247], ["Ge", "2i", 0.2415, 0.6162, 0.6207], ["Ge", "2i", 0.244, 0.8698, 0.3799], ["Ge", "2i", 0.3624, 0.255, 0.8678], ["Se", "2i", 0.2074, 0.6968, 0.1511], ["Se", "2i", 0.2975, 0.8065, 0.8499], ["Se", "2i", 0.3034, 0.2988, 0.3547], ["S", "2i", 0.1889, 0.2113, 0.6501]], "relaxed_in": "r²SCAN+rVV10", "starting_structure": "an ordered model of a disordered alloy, made by putting other elements into a structure from the Materials Project or the Crystallography Open Database and relaxing it with the learned potential PET-OMat"}, "values": {"host_band_gap_eV": 1.45, "stable_charges": [2, 0, -1, -2], "transition_levels": [{"charges": "+2/0", "above_valence_band_eV": 0.36, "below_conduction_band_eV": 1.09}, {"charges": "0/-1", "above_valence_band_eV": 0.81, "below_conduction_band_eV": 0.64}, {"charges": "-1/-2", "above_valence_band_eV": 0.91, "below_conduction_band_eV": 0.54}], "formation_energy_with_fermi_level_at_valence_band_top_eV": {"+2": 1.09, "+1": 1.68, "0": 1.81, "-1": 2.62, "-2": 3.53}, "formation_energy_with_fermi_level_in_mid_gap_eV": 1.81, "growth_for_these_energies": {"favours_the_defect": "most", "chemical_potentials_from_elements_at_0_K_eV": {"S": -0.6}, "in_equilibrium_with": ["the phases into which the crystal would decompose, in its place", "elemental Ge", "solid GeSe from Alexandria"]}, "unpaired_electrons": {"+2": 0, "0": 0, "-1": 1, "-2": 0}, "capture_of_a_carrier": {"charge_before": -1, "captures": "hole", "zero_phonon_line_eV": 0.81, "relaxation_energy_eV": 0.38, "mean_phonon_energy_meV": 12, "huang_rhys_factor": 31.5, "classical_barrier_to_nonradiative_capture_eV": 0.12, "emission_peak_if_radiative_eV": 0.43, "emission_width_at_300_K_eV": 0.33}}, "ground_state": {"method": "r²SCAN+rVV10", "program": "our DFT code", "energy_above_hull_meV_per_atom": 31, "magnetic_order": "none"}, "notes_on_the_results": {"notes": ["Aligned by the mean electrostatic potential, HSE06's valence-band top lies 0.15 eV below r²SCAN+rVV10's, and its conduction-band bottom 0.21 eV above r²SCAN+rVV10's, whose gap is 1.10 eV with the supercell's settings. Unless it is said below, a deep level stays put while those edges move, so its depth changes by that edge's shift.", "With r²SCAN+rVV10, VASP also relaxed the states that are stable or nearly so in a larger supercell, of 144 atoms whose images lie 15.6 Å apart, and corrected them likewise. That changed their energies by −0.01 eV at +2, +0.01 eV at +1, +0.05 eV at 0, −0.03 eV at −1 and −0.09 eV at −2. The results include those changes, while the structures, the relaxation that follows a capture and any other state's energy are the first cell's. Counting from the valence-band top, the first cell alone gave (+2/0) at 0.33 eV; (0/−1) at 0.89 eV; (−1/−2) at 0.97 eV.", "The level (+2/0) takes more than one electron at once (negative U), and there the charge +1 lies 0.23 eV higher.", "At a charge of +2, its 3 nearest Ge (at first 2.44 Å away) move by 0.7 to 0.9 Å outwards. At a charge of 0, one Ge atom nearby moves 1.7 Å towards the site, and then has 2 Se at 2.50 to 2.63 Å and 2 Ge at 2.64 to 2.76 Å. At a charge of −1, with one unpaired electron and 48% of the atoms' spin on two Ge, one Ge atom nearby moves 1.7 Å towards the site, and then has 2 Ge at 2.59 to 2.67 Å and 2 Se at 2.60 to 3.10 Å. At a charge of −2, one Ge atom nearby moves 1.8 Å towards the site, and then has 2 Ge at 2.60 Å and 1 Se at 2.65 Å.", "These energies put the crystal 31 meV per atom above its competing phases of other formulas, so it is taken as level with them, which narrows the chemical potentials' range or fixes them.", "At a charge of −1 the defect can capture a hole from the valence-band top, which frees 0.81 eV. The atoms then move, by 7.4 amu^½ Å in mass-weighted distance, and give 0.38 eV to phonons, so the emission peaks at 0.43 eV. Of that relaxation, 0.04 eV is the correction for the cell's size, mostly for the ions' polarisation beyond it. The motion and its forces are only those within the cell. By the forces that set off that motion, the phonons' mean energy is 12 meV, and so the Huang–Rhys factor is 31. That makes the band 0.16 eV wide at half its height in the cold, and 0.33 eV at 300 K. The two states' parabolas cross 0.12 eV up, which is the classical barrier to capture without light. Any error in HSE06's gap passes into these energies. Stiff modes rule the phonons' mean energy, so the Huang–Rhys factor is a lower bound. In our tests in GaN, this method's emission peaks were 0.15 to 0.9 eV too low.", "The charge −1 is stable by only 0.05 eV, which is within this method's error, so it may not be stable at all. Only the nearest neighbours are listed, so longer bonds may be left out."]}, "run_times": {"this_property": ["Our DFT code, r²SCAN single point (16 atoms, 32 k-points): 13 s on 4 vCPUs (AMD EPYC).", "Our DFT code, r²SCAN single point (16 atoms, 140 k-points): 18 s on 16 vCPUs (AMD EPYC).", "Our DFT code, r²SCAN single point with band energies, 3 runs (16 atoms): from 8 s (60 k-points, bands at 4 k-points) to 20 s (32 k-points, bands at 133 k-points) on 16 vCPUs (AMD EPYC), summing to 41 s.", "Our DFT code, r²SCAN single point with band energies (16 atoms, 32 k-points, bands at 15 k-points): 17 s on 4 vCPUs (AMD EPYC).", "Our DFT code, HSE06 single point with band energies (16 atoms, 60 k-points, bands at 9 k-points): 6.8 min on 32 vCPUs (AMD EPYC).", "Our DFT code, r²SCAN DFPT Γ-point phonons, permittivity and Born charges with their ground state (16 atoms, 84 k-points, 216-point k-mesh for the density and further k-points of its own for the field's response): 7.6 min on 16 vCPUs (AMD EPYC).", "pydefect, finite-size charge corrections, 20 runs: 2 to 3 s each on 4 vCPUs, summing to 41 s.", "Its runs, timed or not, include those on the perfect crystal, and any on an element, but not those behind its hull of competing phases."]}}